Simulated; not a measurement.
{"formula": "YHS", "space_group": "P-6m2", "property": "effective masses", "method": {"name": "r²SCAN without spin–orbit coupling or phonons, as the bare bands' conductivity masses, averaged over each edge's carriers at 300 K", "program": "The DFT code and BoltzTraP2 26.3.1", "known_error": "In our tests against HSE06 with spin–orbit coupling, r²SCAN's mean masses were 8% off for the electrons of 12 semiconductors and 13% off for the holes of nine, which were mostly too light."}, "notes": ["A carrier's mass is the harmonic mean over directions.", "The distance to the next band is the least at one k-point, among the states within 0.1 eV of the edge.", "The remaining notes are on the crystal's structure and ground state.", "The gap in r²SCAN is typically 20 to 30% too narrow, by our tests."], "values": {"electron_mass_mₑ": 0.32, "electron_masses_by_direction_mₑ": {"in the ab plane": 0.26, "along c": 0.55}, "electron_density_of_states_mass_mₑ": 0.33, "effective_density_of_conduction_states_at_300_K_per_cm3": 4.8e+18, "conduction_bottom_at": "Γ", "distance_to_the_next_conduction_band_eV": 1.97, "hole_mass_mₑ": 0.28, "hole_masses_by_direction_mₑ": {"in the ab plane": 0.2, "along c": 1.1}, "hole_density_of_states_mass_mₑ": 0.35, "effective_density_of_valence_states_at_300_K_per_cm3": 5.2e+18, "valence_top_at": "A", "distance_to_the_next_valence_band_eV": 1.27}, "structure": {"cell": {"a": 3.745, "c": 3.749}, "sites": [["Y", "1a", 0, 0, 0], ["H", "1c", "1/3", "2/3", 0], ["S", "1f", "2/3", "1/3", 0.5]], "relaxed_in": "r²SCAN", "starting_structure": "a calculated one, made by putting other elements into a structure from the Materials Project or the Crystallography Open Database and relaxing it with the learned potential PET-OMat"}, "ground_state": {"method": "r²SCAN", "program": "dft", "energy_above_hull_meV_per_atom": 0, "magnetic_order": "none"}, "run_times": {"this_property": ["r²SCAN single point with band energies, 6 runs (3 atoms, 6×6×6 k-mesh): from 4 s (bands at 96 k-points) to 7 s (bands at 320 k-points) on 4 vCPUs, summing to 32 s.", "BoltzTraP2, band interpolation and Boltzmann transport (3 atoms, 3 bands, 274 irreducible k-points): 46 s on 4 vCPUs (AMD EPYC).", "Together these used 5.2 vCPU-minutes."]}}